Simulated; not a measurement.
{"formula": "Tl2C2O4", "space_group": "P2_1/c", "property": "Seebeck coefficient against doping and temperature", "of": {"carriers": "electrons"}, "method": {"name": "Boltzmann equation at a constant relaxation time, on HSE06's bands with spin–orbit coupling, as our own script fitted them to its levels and r²SCAN's", "program": "The DFT code and BoltzTraP2 26.3.1", "known_error": "In our only tests with gaps over 1 eV in r²SCAN, on three oxides and TiCoSb, whose gaps reach 2.2 eV, it fell short of all 14 measured coefficients, typically by a third."}, "notes": ["BoltzTraP2 interpolated the bands from 381 k-points that symmetry leaves distinct, and misses further points near the edges by about 2 meV.", "Each mass is that of one parabolic band with as many electrons and the same conductivity or Seebeck coefficient.", "The values without an axis are for grains of all orientations side by side. In so low a symmetry the axes are the conductivity's principal ones, which are found anew at each doping and temperature.", "While one sign of carrier conducts, the coefficient depends on how the relaxation time changes with energy, and not on its length. The second set of values has scattering in proportion to the density of states, which in doped crystals missed measurements by more, nearly always falling short, and sometimes had the wrong sign.", "Doping only moves the Fermi level in the static crystal's bands, which is crude at 10²¹ per cm³. Phonon drag and polarons are left out, and whether the crystal can be so doped or so heated isn't calculated.", "The remaining notes are on the crystal's structure and ground state.", "The gap in r²SCAN is typically 20 to 30% too narrow, by our tests."], "caution": "Some of these results are doubtful; see the notes after them.", "structure": {"cell": {"a": 6.712, "b": 5.791, "c": 6.705, "beta": 98.4}, "sites": [["Tl", "4e", 0.1882, 0.0584, 0.3194], ["C", "4e", 0.4305, 0.597, 0.4472], ["O", "4e", 0.2447, 0.5805, 0.4516], ["O", "4e", 0.4857, 0.2411, 0.6348]], "relaxed_in": "r²SCAN", "starting_structure": "a measured one from the Crystallography Open Database"}, "values": {"net_doping_per_cm3": [1e+18, 1e+19, 1e+20, 1e+21], "seebeck_coefficient_microvolt_per_K": {"300 K": [-604, -408, -227, -96], "600 K": [-723, -525, -330, -154], "900 K": [-777, -578, -381, -192]}, "seebeck_coefficient_with_scattering_by_density_of_states_microvolt_per_K": {"300 K": [-490, -296, -129, -38], "600 K": [-626, -428, -238, -92], "900 K": [-700, -502, -307, -134]}, "seebeck_coefficient_by_axis_microvolt_per_K": {"best conducting": {"300 K": [-603, -407, -225, -97], "600 K": [-728, -530, -334, -153], "900 K": [-778, -579, -382, -191]}, "second": {"300 K": [-616, -421, -239, -94], "600 K": [-720, -522, -328, -151], "900 K": [-776, -578, -381, -192]}, "third": {"300 K": [-591, -395, -216, -97], "600 K": [-720, -522, -328, -158], "900 K": [-776, -578, -381, -192]}}, "conductivity_over_relaxation_time_1e18_per_ohm_m_s": {"300 K": [0.018, 0.18, 1.8, 14], "600 K": [0.015, 0.15, 1.4, 13], "900 K": [0.012, 0.12, 1.2, 11]}, "conductivity_over_relaxation_time_by_axis_1e18_per_ohm_m_s": {"best conducting": {"300 K": [0.02, 0.2, 2.0, 17], "600 K": [0.016, 0.16, 1.6, 14], "900 K": [0.014, 0.14, 1.3, 12]}, "second": {"300 K": [0.019, 0.19, 1.9, 15], "600 K": [0.016, 0.16, 1.6, 14], "900 K": [0.013, 0.13, 1.3, 12]}, "third": {"300 K": [0.016, 0.16, 1.4, 11], "600 K": [0.012, 0.12, 1.1, 9.8], "900 K": [0.0096, 0.096, 0.95, 8.7]}}, "fermi_level_above_the_conduction_band_bottom_eV": {"300 K": [-0.1, -0.04, 0.02, 0.13], "600 K": [-0.29, -0.17, -0.05, 0.1], "900 K": [-0.5, -0.32, -0.14, 0.06]}, "conductivity_mass_in_electron_masses": {"300 K": [1.5, 1.5, 1.6, 2.0], "600 K": [1.9, 1.9, 2.0, 2.2], "900 K": [2.3, 2.3, 2.4, 2.6]}, "seebeck_mass_in_electron_masses": {"300 K": [2.4, 2.4, 2.6, 3.4], "600 K": [3.0, 3.0, 3.0, 3.2], "900 K": [3.0, 3.0, 3.0, 3.0]}, "highest_power_factor_over_relaxation_time_1e10_W_per_m_K2_s": {"300 K": 13, "600 K": 30, "900 K": 40}, "doping_at_that_power_factor_per_cm3": {"300 K": 8e+20, "600 K": 9e+20, "900 K": 1e+21}, "seebeck_coefficient_at_that_power_factor_microvolt_per_K": {"300 K": -106, "600 K": -159, "900 K": -192}, "gap_of_these_bands_eV": 3.95}, "ground_state": {"method": "r²SCAN", "program": "dft", "energy_above_hull_meV_per_atom": 43, "magnetic_order": "none"}, "notes_on_the_results": {"notes": ["The bands are r²SCAN's, corrected by a fit to HSE06's own levels at 52 k-points. Near the edges the fit misses a point that is left out of it by about 8 meV, on average.", "The bands have a gap of 3.95 eV, against a gap of 3.11 eV in r²SCAN with spin–orbit coupling.", "Within 0.3 eV of their bottom, the conduction bands have minima at the zone-boundary point k = (0.5, 0.5, −0.5) (one valley), at Γ (one valley, 0.04 eV higher), at the zone-boundary point k = (0.5, 0.5, −0.5) (one valley, 0.12 eV higher) and at the zone-boundary point k = (0.5, 0, 0) (one valley, 0.27 eV higher). Here k is in the reciprocal axes of the conventional cell. Valleys with a barrier of under 15 meV between them count as one.", "The highest power factor is sought among the dopings of 10¹⁷ to 10²¹ per cm³ that give the coefficient the carriers' own sign, and leave the Fermi level within 0.5 eV of the gap. At 900 K it is still rising at one of those limits."]}, "run_times": {"this_property": ["r²SCAN+SOC single point with band energies, 8 runs (16 atoms, 36 k-points): from 20 s (bands at 39 k-points) to 65 s (bands at 86 k-points) on 16 vCPUs (Intel Xeon), summing to 4.3 min.", "Gaussian-process model of a hybrid's correction to the bands, 4 runs: 1 to 2 s each on 4 vCPUs (AMD EPYC), summing to 7 s.", "HSE06+SOC single point with band energies, 3 runs (16 atoms, 3×3×3 k-mesh, light settings): from 61 s to 1.9 min (both of those: bands at 12 k-points) on 16 vCPUs, summing to 4.4 min.", "BoltzTraP2, band interpolation and Boltzmann transport (16 atoms, 11 bands, 381 irreducible k-points): 5 s on 4 vCPUs (AMD EPYC).", "BoltzTraP2, band interpolation and search for valleys (16 atoms, 11 bands, 381 irreducible k-points): 3 s on 4 vCPUs (AMD EPYC).", "Together these used 2.3 vCPU-hours."]}}